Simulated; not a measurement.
{"formula": "IrInSn2", "space_group": "Cmcm", "property": "Bader charges", "method": {"name": "r²SCAN, with Bader's analysis of the density", "program": "our DFT code", "known_error": "In our tests on over 100 crystals, our DFT code's and VASP's mean charges of an element differed by 0.01 e in the median, and by about 0.3 e at most, in perchlorates, where our DFT code's match a calculation with all the electrons."}, "notes": ["A Bader charge is not an oxidation state: in a salt it's usually smaller, and in an alloy it also counts how the atoms share the space.", "Our own script averages the atoms' charges, and gives any maximum of the density on a bond between two like atoms of a non-metal or metalloid to those atoms.", "Electrons between the atoms, as in an electride, count as an atom's unless the density has a maximum there.", "The values leave out spin–orbit coupling.", "The remaining notes are on the crystal's structure and ground state.", "r²SCAN puts grey tin, the reference for Sn, about 0.1 eV per atom too far below white tin, the metal (against the real difference in Mehl et al., arXiv:2010.07168). So a metal's formation energy can be about 0.1 eV too high for each Sn atom, as our fit to measured intermetallics also finds, with a wide scatter. That changes its energy above the hull only where elemental Sn is a competing phase."], "values": {"mean_charges_e": {"Ir": -1.31, "In": 0.59, "Sn": 0.36}, "mean_basin_volumes_Å3": {"Ir": 23.6, "In": 20.1, "Sn": 21.2}}, "structure": {"cell": {"a": 4.207, "b": 9.622, "c": 8.501}, "sites": [["Ir", "4c", 0, 0.2153, 0.25], ["In", "4c", 0, 0.9261, 0.25], ["Sn", "8f", 0, 0.357, 0.5496]], "relaxed_in": "r²SCAN", "starting_structure": "a calculated one from the Alexandria database"}, "ground_state": {"method": "r²SCAN", "program": "our DFT code", "energy_above_hull_meV_per_atom": 129, "magnetic_order": "none"}, "run_times": {"this_property": ["Our DFT code, r²SCAN single point with Bader charges (8 atoms, 576 k-points): 27 s on 4 vCPUs (AMD EPYC)."]}}